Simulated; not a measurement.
{"formula": "YW2Si2", "space_group": "I4/mmm", "property": "plasma frequency and Fermi velocity", "method": {"name": "r²SCAN", "program": "The DFT code and BoltzTraP2 26.3.1", "known_error": "In our tests on 28 metals, its plasma frequencies missed the measured ones by 13% in the median and were mostly too high, most of all in the magnets Fe and FeSn, at 1.7 and 2.6 times the measured."}, "notes": ["BoltzTraP2 interpolated the bands from 210 irreducible k-points. The sums over the Fermi surface are at 300 K, without spin–orbit coupling. The plasma frequency is Drude's, unscreened. All electrons are taken to have one mean free path λ, which isn't calculated. Correlations that make electrons heavier are left out."], "structure": {"cell": {"a": 3.959, "c": 11.177}, "sites": [["Y", "2a", 0, 0, 0], ["W", "4d", 0, 0.5, 0.25], ["Si", "4e", 0, 0, 0.3929]], "relaxed_in": "r²SCAN", "starting_structure": "a calculated one from the Open Quantum Materials Database"}, "values": {"plasma_frequency_eV": 4.36, "rms_fermi_velocity_1e5_m_per_s": 4.38, "resistivity_times_mean_free_path_1e-16_ohm_m2": 12.3, "lowest_plasma_frequency_eV": 4.21, "highest_plasma_frequency_eV": 4.44, "resistivity_times_mean_free_path_along_best_axis_1e-16_ohm_m2": 11.3, "resistivity_times_mean_free_path_along_worst_axis_1e-16_ohm_m2": 15.1}, "ground_state": {"method": "r²SCAN", "program": "dft", "energy_above_hull_meV_per_atom": 89, "magnetic_order": "none"}, "notes_on_the_results": {"notes": ["The plasma frequency is 4.44 eV in the ab plane and 4.21 along c, with a root mean square of 4.36. On their own k-mesh, these sums have 0.66 states per eV and atom at the Fermi level.", "The resistivity times λ is 11.3 × 10⁻¹⁶ Ω m² in the ab plane and 15.1 along c, with a harmonic mean of 12.3."]}, "run_times": {"this_property": ["r²SCAN single point with band energies, 3 runs (5 atoms, 512 k-points): from 7 s (bands at 89 k-points) to 11 s (bands at 320 k-points) on 4 vCPUs (AMD EPYC), summing to 29 s.", "BoltzTraP2, band interpolation and Boltzmann transport, 2 runs (5 atoms, 5 bands): 7 s (89 irreducible k-points) and 8 s (210 irreducible k-points) on 4 vCPUs (AMD EPYC).", "Together these used 2.9 vCPU-minutes."]}}